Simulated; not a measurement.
{"formula": "Rb8AuI4Br3", "space_group": "R-3m", "property": "orbital make-up of the electronic states", "method": {"name": "r²SCAN+rVV10, with Löwdin's projections of the states", "program": "our DFT code", "known_error": "In our tests on 61 crystals, our DFT code and VASP agreed within 0.05 eV on a centre and 1 point on a share nine times in ten, but another choice of orbitals often changes a share by 10 to 60% of itself, and typically moves a centre by 0.1 eV, or by 0.3 for an early metal's d and 0.7 for a metal's p."}, "notes": ["Our DFT code projects the states on free atoms' orbitals, made orthogonal by Löwdin's method, and our own script averages over energy, so counts and shares are approximate.", "A shell's centre is the mean energy of the middle 80% of its filled states, over all its element's atoms, and its marks are the means around their 10% and 90% points. Its count includes its share of the bonds, so a formally empty shell has one too.", "Energies are from the valence-band top, and states are counted down to −12 eV, or −17 for Rb 4p, I 5p and Br 4p. A shell may have gaps between its marks, so its centre is a mean and needn't be a level. Weight in a distant band can pull a mark far out, and the centre too.", "The shares of the highest filled and the lowest empty state are means over any states that are degenerate with them. Those within 0.3 eV can differ, since a flatter band nearby can outweigh that state.", "These states are calculated without spin–orbit coupling, which would split Au 5d, Br 4p, I 5p and Rb 4p.", "The remaining notes are on the crystal's structure and ground state.", "In our tests on compounds of Rh, Ir, Pd, Pt or Au with oxygen or a halogen, the gap in r²SCAN+rVV10 was typically 30 to 50% narrower than HSE06's, which may itself be too wide.", "With spin–orbit coupling a gap in r²SCAN+rVV10 is usually too narrow, so it needn't be nearer the real one than the gap without."], "caution": "Some of these results are doubtful; see the notes after them.", "values": {"filled_shells": {"Rb 4p": {"electrons_per_atom": 6.0, "centre_eV": -9.66, "lower_mark_eV": -9.7, "upper_mark_eV": -9.5}, "Au 5d": {"electrons_per_atom": 10.0, "centre_eV": -0.95, "lower_mark_eV": -1.0, "upper_mark_eV": -0.8}, "I 5p": {"electrons_per_atom": 5.7, "centre_eV": -0.72, "lower_mark_eV": -1.2, "upper_mark_eV": -0.4}, "Br 4p": {"electrons_per_atom": 5.8, "centre_eV": -1.33, "lower_mark_eV": -1.5, "upper_mark_eV": -1.0}}, "shares_within_0.3_eV_of_the_valence_band_top_percent": {"I 5p": 18, "Br 4p": 2, "the rest": 80}, "shares_within_0.3_eV_of_the_conduction_band_bottom_percent": {"I 5p": 2, "Br 4p": 1, "the rest": 97}, "shares_of_the_highest_filled_state_percent": {"I 5p": 22, "Au 5d": 1, "the rest": 78}, "shares_of_the_lowest_empty_state_percent": {"I 5p": 3, "Br 4p": 1, "the rest": 97}}, "structure": {"cell": {"a": 10.007, "c": 24.495}, "sites": [["Rb", "6c", 0, 0, 0.256], ["Rb", "18h", 0.1661, 0.8339, 0.5891], ["Au", "3a", 0, 0, 0], ["I", "3b", 0, 0, 0.5], ["I", "9d", 0.5, 0, 0.5], ["Br", "9e", 0.5, 0, 0]], "relaxed_in": "r²SCAN+rVV10", "starting_structure": "a calculated one from the Alexandria database"}, "ground_state": {"method": "r²SCAN+rVV10", "program": "our DFT code", "energy_above_hull_meV_per_atom": 20, "magnetic_order": "none"}, "notes_on_the_results": {"notes": ["The highest energy at which Rb 4p holds most of the states is −9.47 eV, and the next band begins 7.75 eV above that.", "The rest of the states lies in shells that aren't named, such as most elements' outer s, or in no orbital, as between the atoms. At the valence-band top and conduction-band bottom it is so large that the named shells are a poor description. Most metals' empty p shells aren't projected on, so their neighbours' counts and shares take in part of that weight."]}, "run_times": {"this_property": ["Our DFT code, r²SCAN+rVV10 single point with density of states (16 atoms, 3×3×3 k-mesh, 7×7×7 k-mesh for the density of states): 33 s on 16 vCPUs (Intel Xeon)."]}}